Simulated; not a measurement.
{"formula": "Y4Pt", "space_group": "I4/m", "property": "relaxed structure and formation energy", "method": {"name": "r²SCAN", "program": "dft", "known_error": "On alloys and other crystals with few anions or none in our tests, it missed measured formation enthalpies by 0.05 eV per atom and volumes by 1.5% on average. Its competing phases and elements may have used any of our builds. Put on one zero, their energies agreed within 0.13 meV per atom in nine of ten, but about one magnetic run in fifty ended in another state."}, "notes": ["A learned potential took the relaxation's first steps, and DFT finished it. No distortion of lower symmetry was looked for, except any that an order of spins or orbitals brings, so the crystal may be unstable against one.", "The values with spin–orbit coupling rest on a further run, with no atom moved and the spins started along c. All the others leave it out.", "The hull is built from a list of measured and predicted phases of these elements, in the same method. Most of those were relaxed by a learned potential and then loosely by DFT, which in a few left the potential's cell as it was.", "In our tests the cohesive energies of 22 transition metals missed by 0.4 eV per atom on average, and a compound carries its elements' errors in proportion.", "The states at the Fermi level are averaged over about 0.1 eV.", "The formation energy is relative to hcp Y (ferromagnetic in r²SCAN, unlike the real metal; the moments lower that metal by about 40 meV per Y atom) and fcc Pt.", "Our list of phases has no other structure of this formula, so none was compared.", "r²SCAN can give a metal moments that are too large, or that the real one lacks, and can choose the wrong order."], "values": {"formation_energy_eV_per_atom": -0.53, "energy_above_hull_meV_per_atom": 75, "cohesive_energy_eV_per_atom": 4.96, "band_gap_eV": 0.0, "states_at_fermi_level_per_eV_per_atom": 0.56, "unenhanced_sommerfeld_coefficient_mJ_per_K2_per_mol_of_atoms": 1.31, "density_g_per_cm3": 6.4, "volume_Å3_per_atom": 28.57, "magnetic_order": "antiferromagnetic", "kind_of_order_is_decided_in_this_method": true, "net_moment_μB_per_formula_unit": 0.0, "formation_energy_with_spin_orbit_eV_per_atom": -0.521, "band_gap_with_spin_orbit_eV": 0.0, "states_at_fermi_level_with_spin_orbit_per_eV_per_atom": 0.56, "dimensions_of_bonding": 3, "is_polar": false, "nearest_neighbours_Å": {"Y–Pt": 2.99}, "neighbours": {"Y": "2 Pt at 2.99 Å (74° apart) and 10 Y at 3.37 to 3.65 Å [distorted anticuboctahedron]", "Pt": "8 Y at 2.99 Å [cube]"}, "shortest_distances_of_other_pairs_Å": {"Pt–Pt": 3.62}, "lowest_mixture_of_other_formulas": [{"formula": "Y3Pt", "space_group": "Pnma", "share_of_atoms": 0.8, "formation_energy_eV_per_atom": -0.756, "structure_is_from": "the Materials Project"}, {"formula": "Y", "share_of_atoms": 0.2}], "energy_above_that_mixture_meV_per_atom": 75}, "structure": {"cell": {"a": 8.889, "c": 3.615}, "sites": [["Y", "8h", 0.242, 0.4274, 0], ["Pt", "2a", 0, 0, 0]], "relaxed_in": "r²SCAN", "before_relaxation": {"source": "a calculated one from the Alexandria database", "space_group": "I4/m", "cell": {"a": 8.803, "c": 3.635}, "sites": [["Y", "8h", 0.2388, 0.4242, 0], ["Pt", "2a", 0, 0, 0]]}}, "run_times": {"relaxation_and_ground_state": ["The learned potential PET-MAD, first guess at the structure, which DFT may not use (5 atoms): 9 s on 4 vCPUs (Intel Xeon).", "r²SCAN single point, 8 runs (5 atoms): from 7 s (375 k-points, light settings) to 35 s (375 k-points, spin-polarised, light settings) on 4 vCPUs, summing to 2.2 min.", "r²SCAN single point, 4 runs (10 atoms, spin-polarised): from 4 s (192 k-points, light settings) to 22 s (324 k-points) on 16 vCPUs (AMD EPYC), summing to 52 s.", "r²SCAN relaxation, 2 runs (spin-polarised, 4 steps): 8 s (5 atoms, 324 k-points) and 14 s (10 atoms, 126 k-points) on 16 vCPUs (AMD EPYC).", "r²SCAN single point with band energies (10 atoms, 324 k-points, bands at 122 k-points, spin-polarised): 23 s on 16 vCPUs (AMD EPYC).", "r²SCAN single point with density of states (10 atoms, 64 k-points, 512-point k-mesh for the density of states, spin-polarised): 12 s on 16 vCPUs (AMD EPYC).", "r²SCAN+SOC single point with density of states (10 atoms, 64 k-points, 512-point k-mesh for the density of states): 29 s on 16 vCPUs (AMD EPYC).", "Together these used 46 vCPU-minutes."]}}